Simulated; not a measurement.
{"case": "In in place of Ge at the interface of TiGe₂(010) on Ge(001)", "method": "The results below are calculated by density functional theory, and not measured. Each follows the name of its functional. The learned potential PET-MAD relaxed 277 starting structures. From its lowest and displacements of the best, r²SCAN in our DFT code (PAW, 500 eV, Gaussian smearing of 0.1 eV) relaxed 31 to 0.02 eV/Å on a shifted 3×3 k-mesh, and gave the listed sites' values on 5×5. The slab has a dipole correction. Its two ends are held, at the distance that PET-MAD's relaxation or else the clean cell gave, unless r²SCAN's stress across it was over 0.3 GPa and so reset that. HSE06, also in our DFT code, ran on the whole cell at r²SCAN's structures. Its value is its difference from r²SCAN on 2×2, added to r²SCAN's. Taking that on 2×2 with another shift instead moves the energies and shifts that are given by up to 0.05 eV. For 3 of HSE06's sites our DFT code warned that a state with a gap or unpaired electrons might lie lower, which wasn't pursued. Band edges are the bulk crystal's in the same functional, placed in the cell by the potential at its atoms. A site has spin only where a moment is given. Nothing has spin–orbit coupling.", "check_against_measurements": "This method failed its check against measurements: r²SCAN missed 14 segregation and partition energies at silicides and germanides by 0.46 eV (root mean square), against 0.28 eV for guessing zero, though nearly all of those rest on one study each and about half weren't at equilibrium. Its shifts at the lowest site missed 22 measured changes in the effective barrier, mostly at unknown densities of dopant, by 0.26 eV, against 0.29 eV for guessing no change, and had the right sign for only 11 of the 15 that were 0.1 eV or more. No measurement tested the segregation energy from the semiconductor's interior, which site is lowest, the barriers themselves, or any value in HSE06 or at the lower density.", "numerical_checks": "In 24 cases at contacts, r²SCAN single points in VASP came within 0.08 eV of our DFT code's for one segregation energy each and any shift, and a finer k-mesh moved those by up to 0.04 eV. A longer search found no lower site for that energy but for a form of Se in Si that only a dense sheet can take. A slab thinner by a fifth moved four dopants' energies at one contact by up to 0.07 eV from the semiconductor's interior and 0.13 eV from the metal's.", "limits": "This is one ordered interface at 0 K, with one dopant atom in each cell. It has no steps, dislocations, vacancies, clusters or second phases, which can dominate a real sample, and nothing tests whether so much of the dopant would dissolve.", "interface": "Calculated figures here are r²SCAN's, unless another method is named. TiGe₂ (C54, space group Fddd, with a = 8.62, b = 5.04 and c = 8.75 Å before straining) is laid with its (010) face on Ge(001), and its [1 0 0] direction along the semiconductor's [3 1 0]. The semiconductor has r²SCAN's own lattice, and the contact is strained to fit it, by +4.1% along that direction and +2.6% across it. That leaves it under a mean tension of 5.4 GPa, which a relaxed film lacks. That stress lowers a dopant's energy inside the contact by about 0.17 eV for each 5 Å³ that it adds, and does the opposite for one that shrinks the crystal. This orientation was picked because it fits a small cell, and needn't be the one in which a real film grows. The Ge ends in a plane of 5 Ge, with 1 bond between those atoms. The next plane has 2 Ge and 1 Ti, and the one over it 3 Ge and 2 Ti. At the interface, 3 Ge and 1 Ti lie off the contact's own sites, and are counted with it. The bonds from the semiconductor to the contact, up to 1.2 times the sum of the covalent radii, are 10 Ge–Ti of 2.63 to 3.35 Å and 5 Ge–Ge of 2.53 to 2.79 Å. The slab has 30 Å of the semiconductor under 16 Å of the contact. The contact's far face is held on the strained crystal's sites, and is covered by 2 hydrogen atoms, since it turned magnetic when bare. The clean slab is calculated without spin, though r²SCAN would give that face moments of up to 0.3 μB an atom. Hydrogen closes every bond of the semiconductor's far face. The learned potential PET-MAD searched over where each crystal ends and how the two lie, with single atoms of Ti and Ge added or removed, and r²SCAN relaxed 10 of its lowest structures. The lowest of those was taken. Short anneals with that potential then found no lower arrangement of the same atoms. The search may have missed a lower structure, and kept only abrupt ones, so any mixing or further reaction of the two crystals is left out. The structure wasn't compared with a measured one.", "definitions": "The segregation energy is that of the cell with In on the lowest site found at the interface, less that with it on the lowest found in one side's interior, both in place of Ge. It is negative where the dopant prefers the interface, which reaches from about 3.7 Å under the boundary to 3.3 Å over it. The boundary is the height at which Ge, below, meets TiGe₂. The energies in sites count from that lowest site at the interface. Every cell is neutral and has one dopant, so in an interior too the dopants form a sheet. Its carriers can pass to the other side, 1 to 2 nm away, so that reference isn't a bulk crystal's at a set Fermi level. The shift is the doped cell's barrier for electrons less the clean cell's, from the electrostatic potential at the deep atoms of each side, so that it includes any band bending in the first 1 to 2 nm. The barrier for holes changes by as much the other way. A barrier lies between the Fermi level and a band edge of bulk Ge, and is negative where the Fermi level is in that band. In was also tried in place of Ti or as an interstitial, with DFT only where the potential put that near the lowest. Sites that replace different atoms are compared at the chemical potentials that the crystals Ge and TiGe₂ set.", "warnings": ["In r²SCAN the fit leaves TiGe₂ under a mean tension of 5.4 GPa, which can move a misfitting dopant's energy there by tenths of an eV from a relaxed film's.", "There is no value at a lower density, so how far the results are from a lone dopant's is untested.", "Some of these results are doubtful; see the notes after them."], "dopant_density_in_1e14_per_cm2": 1.24, "segregation_energy_eV": {"from the interior of Ge": {"r2SCAN": -0.83, "HSE06": -0.96}, "from the interior of TiGe₂": {"r2SCAN": -0.54, "HSE06": -0.53}}, "electron_barrier_shift_eV": {"r2SCAN": 0.06, "HSE06": 0.09}, "lowest_site_at_the_interface": {"relaxed_in": "r2SCAN", "place": "the second atomic layer of Ge", "sort": "in place of Ge", "height_over_the_boundary_A": -1.8, "neighbours": "4 Ge at 2.61 to 2.77 Å", "replaces_atom": 119}, "partition_energy_eV": {"inside TiGe₂ less inside Ge": {"r2SCAN": -0.28, "HSE06": -0.43}}, "barriers_eV": {"r2SCAN": {"clean": {"for electrons": 0.32, "for holes": 0.03}, "doped": {"for electrons": 0.38, "for holes": -0.03}}, "HSE06": {"clean": {"for electrons": 0.59, "for holes": 0.16}, "doped": {"for electrons": 0.68, "for holes": 0.07}}}, "sites": [{"relaxed_in": "r2SCAN", "place": "the interior of Ge", "sort": "in place of Ge", "height_over_the_boundary_A": -16.1, "neighbours": "4 Ge at 2.57 Å", "replaces_atom": 49, "counts_as_the_interface": false, "energy_eV": {"r2SCAN": 0.83, "HSE06": 0.96}, "raises_the_upper_ends_levels_against_the_lowers_by_eV": {"r2SCAN": -0.19}}, {"relaxed_in": "r2SCAN", "place": "the seventh atomic layer of Ge", "sort": "in place of Ge", "height_over_the_boundary_A": -9.0, "neighbours": "4 Ge at 2.57 to 2.58 Å", "replaces_atom": 74, "counts_as_the_interface": false, "energy_eV": {"r2SCAN": 0.77}, "raises_the_upper_ends_levels_against_the_lowers_by_eV": {"r2SCAN": -0.1}}, {"relaxed_in": "r2SCAN", "place": "the third atomic layer of Ge", "sort": "in place of Ge", "height_over_the_boundary_A": -3.2, "neighbours": "4 Ge at 2.60 to 2.61 Å", "replaces_atom": 103, "counts_as_the_interface": true, "energy_eV": {"r2SCAN": 0.4, "HSE06": 0.42}, "electron_barrier_shift_eV": {"r2SCAN": 0.08, "HSE06": 0.15}}, {"relaxed_in": "r2SCAN", "place": "the second atomic layer of Ge", "sort": "in place of Ge", "height_over_the_boundary_A": -1.8, "neighbours": "4 Ge at 2.61 to 2.77 Å", "replaces_atom": 119, "counts_as_the_interface": true, "energy_eV": {"r2SCAN": 0.0, "HSE06": 0.0}, "electron_barrier_shift_eV": {"r2SCAN": 0.06, "HSE06": 0.09}}, {"relaxed_in": "r2SCAN", "place": "the first atomic layer of Ge", "sort": "in place of Ge", "height_over_the_boundary_A": -0.5, "neighbours": "5 Ge at 2.67 to 2.91 Å and 1 Ti at 2.89 Å", "replaces_atom": 100, "counts_as_the_interface": true, "energy_eV": {"r2SCAN": 0.07}, "electron_barrier_shift_eV": {"r2SCAN": 0.04}}, {"relaxed_in": "r2SCAN", "place": "the first atomic layer of Ge", "sort": "in place of Ge", "height_over_the_boundary_A": -0.4, "neighbours": "4 Ge at 2.63 to 2.83 Å and 1 Ti at 2.94 Å", "replaces_atom": 110, "counts_as_the_interface": true, "energy_eV": {"r2SCAN": 0.06, "HSE06": 0.09}, "electron_barrier_shift_eV": {"r2SCAN": 0.02, "HSE06": 0.06}}, {"relaxed_in": "r2SCAN", "place": "the first atomic layer of Ge", "sort": "in place of Ge", "height_over_the_boundary_A": -0.4, "neighbours": "4 Ge at 2.67 to 2.96 Å and 3 Ti at 2.89 to 3.33 Å", "replaces_atom": 120, "counts_as_the_interface": true, "energy_eV": {"r2SCAN": 0.16}, "electron_barrier_shift_eV": {"r2SCAN": 0.03}}, {"relaxed_in": "r2SCAN", "place": "the interior of TiGe₂", "sort": "in place of Ge", "height_over_the_boundary_A": 7.6, "neighbours": "5 Ge at 2.74 to 3.04 Å and 5 Ti at 2.81 to 3.07 Å", "replaces_atom": 178, "counts_as_the_interface": false, "energy_eV": {"r2SCAN": 0.54, "HSE06": 0.53}}, {"relaxed_in": "r2SCAN", "place": "the interior of TiGe₂", "sort": "in place of Ge", "height_over_the_boundary_A": 7.6, "neighbours": "5 Ge at 2.74 to 3.04 Å and 5 Ti at 2.80 to 3.08 Å", "replaces_atom": 179, "counts_as_the_interface": false, "energy_eV": {"r2SCAN": 0.61}}], "change_in_an_electrons_potential_energy": {"about": "In r²SCAN, with the dopant on that lowest site: the median over the other atoms in slices of 4 Å, against the deep atoms of Ge.", "height_over_the_boundary_A": [-30, -26, -22, -18, -14, -10, -6, -2, 2, 6, 10, 14, 16], "eV": [0.0, 0.0, 0.0, 0.0, 0.01, 0.02, 0.03, 0.01, -0.06, -0.06, -0.06, -0.06, -0.06]}, "structures": {"about": "Cartesian positions in Å, both relaxed in r²SCAN. The doped one has the lowest site at the interface, and began from PET-MAD's relaxed structure. Atoms count from 1.", "cell": [[4.013, 8.0261, 0.0], [-8.0261, 4.013, 0.0], [0.0, 0.0, 62.6344]], "boundary_z": 38.1, "held_atoms": [1, 2, 8, 9, 15, 16, 22, 23, 29, 30, 36, 37, 38, 39, 40, 41, 42, 43, 44, 45, 169, 172, 173, 174, 175, 176, 193, 196, 197, 198, 199, 200, 201, 202], "clean": ["Ge -4.317 3.997 7.883", "Ge -3.966 6.003 9.213", "Ge -1.964 1.995 10.626", "Ge -2.014 4.001 12.040", "Ge 4.006 8.014 13.456", "Ge -0.001 1.995 14.873", "Ge -2.007 10.021 16.292", "Ge -4.317 8.010 7.883", "Ge -3.966 10.017 9.213", "Ge -1.964 6.008 10.626", "Ge -2.014 8.014 12.040", "Ge -0.007 4.001 13.456", "Ge -0.001 6.008 14.874", "Ge -6.020 6.008 16.291", "Ge 3.709 8.010 7.883", "Ge 0.047 1.990 9.213", "Ge -1.964 10.021 10.626", "Ge -6.027 4.001 12.040", "Ge -0.007 8.014 13.456", "Ge -0.001 10.021 14.874", "Ge 2.006 6.008 16.291", "Ge -0.304 3.997 7.883", "Ge 0.047 6.003 9.213", "Ge -5.977 6.008 10.626", "Ge 1.999 4.001 12.040", "Ge -4.020 4.001 13.456", "Ge -4.014 6.008 14.874", "Ge -2.007 1.995 16.292", "Ge -0.304 8.010 7.883", "Ge -3.966 1.990 9.213", "Ge 2.049 6.008 10.626", "Ge 1.999 8.014 12.040", "Ge -4.020 8.014 13.456", "Ge -4.014 10.021 14.874", "Ge -2.007 6.008 16.291", "H -5.823 3.997 7.619", "H -3.665 3.997 6.500", "H -3.666 8.010 6.500", "H -5.823 8.010 7.619", "H 2.203 8.009 7.619", "H -7.678 3.997 6.500", "H 0.348 3.996 6.500", "H -1.811 3.996 7.618", "H -1.810 8.010 7.618", "H 0.349 8.010 6.500", "Ge -6.020 4.001 17.710", "Ge 0.000 8.014 19.128", "Ge 0.000 10.021 20.545", "Ge 2.007 6.007 21.965", "Ge 2.007 8.015 23.382", "Ge -4.010 8.015 24.800", "Ge -4.016 10.021 26.219", "Ge -2.008 6.006 27.638", "Ge -2.018 8.019 29.048", "Ge 0.001 4.002 30.498", "Ge -6.020 8.014 17.710", "Ge -4.013 4.002 19.128", "Ge -4.013 6.008 20.547", "Ge -2.007 1.995 21.964", "Ge -2.006 4.001 23.383", "Ge -4.014 12.027 24.801", "Ge 0.003 1.993 26.221", "Ge -2.008 10.024 27.632", "Ge -6.008 4.004 29.050", "Ge -0.017 8.014 30.459", "Ge 2.006 8.014 17.710", "Ge -4.014 8.014 19.128", "Ge -4.013 10.020 20.546", "Ge -2.005 6.008 21.965", "Ge -2.003 8.015 23.383", "Ge 0.000 4.000 24.803", "Ge 0.001 6.005 26.223", "Ge -6.013 6.011 27.638", "Ge -6.019 8.008 29.071", "Ge -4.001 3.992 30.476", "Ge -2.007 4.001 17.709", "Ge -4.013 12.027 19.128", "Ge 0.000 1.995 20.546", "Ge -2.005 10.020 21.964", "Ge -6.020 4.000 23.383", "Ge 0.003 8.013 24.804", "Ge 0.003 10.022 26.220", "Ge 2.006 6.001 27.644", "Ge 2.003 8.010 29.054", "Ge -4.011 8.012 30.490", "Ge -2.007 8.014 17.710", "Ge 0.000 4.001 19.128", "Ge 0.001 6.008 20.546", "Ge -6.020 6.007 21.965", "Ge -6.019 8.014 23.384", "Ge -4.013 4.001 24.800", "Ge -4.011 6.009 26.216", "Ge -2.003 1.994 27.640", "Ge -1.997 4.001 29.061", "Ge -4.005 12.033 30.455", "Ge -0.012 6.030 31.899", "Ge -6.019 6.008 33.293", "Ge 2.021 4.071 34.597", "Ge -4.032 3.972 36.150", "Ge -4.679 6.112 37.391", "Ge -0.001 10.005 31.891", "Ge 2.011 6.103 33.287", "Ge 2.022 8.025 34.861", "Ge -4.071 8.090 36.052", "Ge -3.947 9.937 37.687", "Ge -3.998 5.991 31.902", "Ge -2.025 1.942 33.332", "Ge -1.991 3.926 34.753", "Ge -7.962 3.998 36.287", "Ge 0.751 2.034 37.564", "Ge -4.007 10.044 31.882", "Ge -2.000 5.974 33.351", "Ge -2.002 8.006 34.742", "Ge 0.090 3.965 36.077", "Ge -0.496 5.888 37.532", "Ge -0.013 1.975 31.902", "Ge -2.004 10.008 33.308", "Ge -6.051 3.995 34.725", "Ge -0.050 8.008 36.244", "Ge -0.344 10.064 37.753", "Ti -0.014 3.881 39.415", "Ti -3.162 2.598 40.757", "Ge -3.361 7.160 39.473", "Ge -5.125 4.193 39.696", "Ge -3.938 11.233 40.814", "Ge -6.399 6.238 40.622", "Ti 1.880 7.693 42.160", "Ti -1.082 6.689 43.173", "Ge -5.523 3.022 42.038", "Ge -2.810 8.366 42.038", "Ge -5.832 7.307 43.230", "Ge -4.474 9.988 43.286", "Ti -0.130 3.659 44.441", "Ge -3.470 6.980 44.469", "Ge -4.815 4.372 44.485", "Ti -2.197 9.710 39.639", "Ti -5.111 8.637 40.775", "Ge 2.001 8.142 39.625", "Ge 1.743 5.841 38.697", "Ge -1.727 5.338 40.879", "Ge -0.437 8.145 40.802", "Ti -4.151 5.683 41.913", "Ti -7.201 4.676 43.215", "Ge 0.620 5.046 41.954", "Ge -0.767 2.286 41.853", "Ge 0.185 9.393 43.241", "Ge -2.478 3.963 43.213", "Ti -2.136 9.692 44.517", "Ge -1.471 0.998 44.505", "Ge 1.209 6.349 44.527", "Ge -1.886 2.265 38.481", "Ti -2.751 4.735 38.621", "Ti -3.149 2.679 45.737", "Ge -3.812 11.367 45.736", "Ge -6.510 6.018 45.738", "Ti 1.873 7.686 46.969", "Ti -1.136 6.676 48.206", "Ge -5.481 3.017 46.973", "Ge -2.818 8.325 46.977", "Ge -5.819 7.342 48.217", "Ge -4.470 10.018 48.205", "Ti -0.133 3.666 49.464", "Ti -3.140 2.665 50.707", "Ge -3.474 6.982 49.465", "Ge -4.813 4.366 49.461", "Ge -3.784 11.350 50.739", "Ge -6.511 6.014 50.738", "Ti 1.876 7.683 51.925", "Ti -1.133 6.675 53.171", "Ge -5.412 3.094 51.994", "Ge -2.873 8.256 52.000", "Ge -5.812 7.353 53.171", "Ge -4.481 10.014 53.172", "Ti -0.128 3.669 54.413", "Ge -3.476 7.004 54.413", "Ge -4.807 4.343 54.413", "Ti -5.145 8.658 45.739", "Ge -1.781 5.321 45.715", "Ge -0.474 8.031 45.747", "Ti -4.140 5.678 46.951", "Ti -7.155 4.675 48.215", "Ge 0.546 5.006 46.987", "Ge -0.812 2.326 46.987", "Ge 0.191 9.363 48.213", "Ge -2.468 4.010 48.212", "Ti -2.142 9.683 49.463", "Ti -5.145 8.686 50.708", "Ge -1.475 0.959 49.459", "Ge 1.210 6.379 49.458", "Ge -1.776 5.330 50.738", "Ge -0.495 8.020 50.738", "Ti -4.143 5.674 51.929", "Ti -7.153 4.669 53.171", "Ge 0.606 5.098 51.992", "Ge -0.866 2.237 51.996", "Ge 0.208 9.360 53.171", "Ge -2.475 3.995 53.172", "Ti -2.135 9.689 54.413", "Ge -1.470 0.984 54.413", "Ge 1.213 6.350 54.413", "H -0.134 3.675 56.134", "H -2.142 9.676 56.134"], "doped": ["Ge -4.317 3.997 7.781", "Ge -3.966 6.003 9.111", "Ge -1.963 1.992 10.525", "Ge -2.012 4.000 11.941", "Ge 4.007 8.015 13.359", "Ge 0.001 1.996 14.778", "Ge -2.004 10.024 16.199", "Ge -4.317 8.010 7.781", "Ge -3.966 10.017 9.111", "Ge -1.963 6.005 10.525", "Ge -2.013 8.013 11.941", "Ge -0.006 4.002 13.359", "Ge 0.001 6.009 14.778", "Ge -6.018 6.011 16.198", "Ge 3.709 8.010 7.780", "Ge 0.047 1.990 9.110", "Ge -1.963 10.019 10.526", "Ge -6.026 4.000 11.941", "Ge -0.006 8.015 13.359", "Ge 0.001 10.022 14.779", "Ge 2.008 6.011 16.198", "Ge -0.304 3.997 7.780", "Ge 0.047 6.003 9.110", "Ge -5.977 6.005 10.525", "Ge 2.000 4.000 11.941", "Ge -4.019 4.002 13.359", "Ge -4.012 6.009 14.778", "Ge -2.004 1.998 16.198", "Ge -0.304 8.010 7.780", "Ge -3.966 1.990 9.111", "Ge 2.049 6.006 10.525", "Ge 2.000 8.013 11.941", "Ge -4.019 8.015 13.359", "Ge -4.012 10.022 14.779", "Ge -2.005 6.011 16.198", "H -5.823 3.997 7.516", "H -3.665 3.997 6.398", "H -3.666 8.010 6.398", "H -5.823 8.010 7.517", "H 2.203 8.009 7.517", "H -7.678 3.997 6.398", "H 0.348 3.996 6.398", "H -1.811 3.996 7.516", "H -1.810 8.010 7.515", "H 0.349 8.010 6.398", "Ge -6.017 4.006 17.619", "Ge 0.003 8.021 19.039", "Ge 0.004 10.029 20.458", "Ge 2.012 6.017 21.880", "Ge 2.012 8.026 23.300", "Ge -4.004 8.028 24.719", "Ge -4.008 10.036 26.137", "Ge -1.999 6.021 27.565", "Ge -2.008 8.035 28.974", "Ge 0.021 4.035 30.431", "Ge -6.017 8.019 17.619", "Ge -4.010 4.008 19.038", "Ge -4.008 6.015 20.460", "Ge -2.003 2.005 21.879", "Ge -2.000 4.012 23.301", "Ge -4.007 12.043 24.720", "Ge 0.010 2.009 26.145", "Ge -2.002 10.040 27.555", "Ge -6.001 4.019 28.976", "Ge -0.006 8.035 30.387", "Ge 2.009 8.019 17.618", "Ge -4.010 8.021 19.039", "Ge -4.008 10.028 20.459", "Ge -2.000 6.018 21.880", "Ge -1.998 8.025 23.301", "Ge 0.007 4.013 24.722", "Ge 0.008 6.019 26.145", "Ge -6.005 6.029 27.565", "Ge -6.006 8.033 28.996", "Ge -3.998 4.007 30.412", "Ge -2.004 4.006 17.618", "Ge -4.010 12.034 19.039", "Ge 0.004 2.002 20.459", "Ge -2.001 10.031 21.879", "Ge -6.015 4.012 23.299", "Ge 0.009 8.027 24.724", "Ge 0.009 10.038 26.141", "Ge 2.017 6.021 27.564", "Ge 2.009 8.032 28.975", "Ge -3.998 8.032 30.420", "Ge -2.004 8.019 17.619", "Ge 0.003 4.008 19.039", "Ge 0.005 6.015 20.459", "Ge -6.015 6.018 21.879", "Ge -6.013 8.024 23.300", "Ge -4.009 4.016 24.719", "Ge -4.003 6.023 26.140", "Ge -1.997 2.017 27.564", "Ge -1.987 4.019 28.998", "Ge -4.002 12.061 30.377", "Ge -0.002 6.063 31.842", "Ge -6.007 6.032 33.251", "Ge 1.980 4.110 34.550", "Ge -3.975 4.076 36.126", "Ge -4.653 6.190 37.364", "Ge 0.015 10.017 31.830", "Ge 2.029 6.144 33.227", "Ge 2.124 8.072 34.785", "Ge -4.111 8.140 35.978", "Ge -3.961 9.953 37.639", "Ge -3.996 6.007 31.835", "Ge -1.987 1.969 33.255", "Ge -1.968 3.951 34.686", "Ge -7.894 3.996 36.220", "Ge 0.781 2.014 37.504", "Ge -4.002 10.072 31.801", "Ge -2.004 6.015 33.289", "Ge -2.063 8.049 34.665", "Ge 0.075 3.950 36.057", "Ge -0.545 5.791 37.613", "Ge 0.014 2.005 31.825", "Ge -2.004 10.029 33.230", "Ge -5.986 3.999 34.680", "In -0.023 8.044 36.286", "Ge -0.278 10.282 37.893", "Ti -0.027 3.829 39.395", "Ti -3.180 2.574 40.716", "Ge -3.362 7.138 39.453", "Ge -5.191 4.164 39.660", "Ge -3.951 11.206 40.798", "Ge -6.415 6.223 40.631", "Ti 1.866 7.664 42.151", "Ti -1.094 6.660 43.153", "Ge -5.530 2.987 42.012", "Ge -2.822 8.339 42.035", "Ge -5.845 7.290 43.212", "Ge -4.478 9.969 43.275", "Ti -0.141 3.644 44.426", "Ge -3.483 6.956 44.453", "Ge -4.824 4.354 44.463", "Ti -2.235 9.656 39.632", "Ti -5.111 8.615 40.768", "Ge 1.972 8.104 39.620", "Ge 1.736 5.812 38.669", "Ge -1.749 5.297 40.851", "Ge -0.455 8.122 40.790", "Ti -4.166 5.661 41.905", "Ti -7.203 4.663 43.186", "Ge 0.614 5.033 41.930", "Ge -0.790 2.250 41.818", "Ge 0.175 9.372 43.221", "Ge -2.489 3.932 43.183", "Ti -2.143 9.674 44.506", "Ge -1.476 0.983 44.486", "Ge 1.199 6.331 44.514", "Ge -1.835 2.182 38.419", "Ti -2.809 4.683 38.593", "Ti -3.155 2.662 45.721", "Ge -3.819 11.353 45.721", "Ge -6.518 6.003 45.722", "Ti 1.866 7.674 46.956", "Ti -1.140 6.665 48.194", "Ge -5.487 3.003 46.961", "Ge -2.826 8.313 46.964", "Ge -5.826 7.326 48.206", "Ge -4.477 10.011 48.196", "Ti -0.140 3.657 49.452", "Ti -3.141 2.661 50.702", "Ge -3.477 6.976 49.457", "Ge -4.819 4.356 49.454", "Ge -3.787 11.341 50.733", "Ge -6.514 6.014 50.731", "Ti 1.872 7.679 51.919", "Ti -1.133 6.675 53.171", "Ge -5.415 3.090 51.991", "Ge -2.875 8.252 51.994", "Ge -5.812 7.353 53.171", "Ge -4.481 10.014 53.172", "Ti -0.128 3.669 54.413", "Ge -3.476 7.004 54.413", "Ge -4.807 4.343 54.413", "Ti -5.154 8.642 45.727", "Ge -1.791 5.304 45.697", "Ge -0.480 8.018 45.733", "Ti -4.149 5.662 46.936", "Ti -7.158 4.663 48.204", "Ge 0.538 4.994 46.976", "Ge -0.821 2.313 46.975", "Ge 0.186 9.349 48.202", "Ge -2.475 4.002 48.201", "Ti -2.148 9.675 49.450", "Ti -5.147 8.680 50.702", "Ge -1.478 0.952 49.452", "Ge 1.203 6.366 49.451", "Ge -1.779 5.322 50.733", "Ge -0.497 8.020 50.733", "Ti -4.147 5.671 51.923", "Ti -7.153 4.669 53.171", "Ge 0.605 5.095 51.990", "Ge -0.868 2.233 51.993", "Ge 0.208 9.360 53.171", "Ge -2.475 3.995 53.172", "Ti -2.135 9.689 54.413", "Ge -1.470 0.984 54.413", "Ge 1.213 6.350 54.413", "H -0.134 3.675 56.134", "H -2.142 9.676 56.134"]}, "notes_on_the_results": {"warnings": ["In r²SCAN the Fermi level of the clean and doped cells lies at or past a band edge of Ge. Carriers then limit the shift, which depends on the method's gap and the slab's thickness."]}, "run_times": ["r²SCAN relaxation in our DFT code, 35 runs (202 to 203 atoms): 438 to 991 s each on 32 vCPUs (AMD EPYC).", "search of the dopant's sites with the learned potential PET-MAD (202 atoms): 882 s on 16 vCPUs (AMD EPYC).", "r²SCAN single point in our DFT code, 14 runs (2 to 202 atoms): 5 to 312 s each on 16 vCPUs (AMD EPYC).", "r²SCAN single point in our DFT code, 13 runs (202 atoms): 367 to 1,420 s each on 32 vCPUs (AMD EPYC).", "HSE06 single point in our DFT code, 12 runs (202 atoms): 392 to 648 s each on 60 vCPUs (AMD EPYC, Intel Xeon).", "r²SCAN band edges of a bulk crystal in our DFT code, 2 runs (2 atoms): 6 to 7 s each on 16 vCPUs (AMD EPYC).", "HSE06 band edges of a bulk crystal in our DFT code (2 atoms): 9 s on 16 vCPUs (AMD EPYC)."]}